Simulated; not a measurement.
{"material": "amorphous SiO₂/largely crystalline HfO₂ with an oxide layer of 75% Sr and 25% Ho", "family": "dipole layers between amorphous silica and largely crystalline hafnia", "design": {"dopant": "Sr", "codopant": "Ho", "share": 25}, "added_cations_1e14_per_cm2": {"Ho": 1.81, "Sr": 5.44}, "method": "Learned potentials made this structure. NEP89 quenched the two films, and PET-MAD relaxed them, and then, with every mass set to 25 u, melted the middle of the stack at 5000 K, held it at 3200 K for 4.5 ps, cooled it to 1400 K in 9 ps and then to 100 K, and relaxed it. r²SCAN in our DFT code at 500 eV (PAW, Γ point, dipole correction) then relaxed it for up to 12 steps, towards 0.12 eV/Å. Atoms tagged 0 stayed where the potentials put them, and those tagged 2 moved as one body. The undoped stacks' and crystalline oxides' values were calculated beforehand in our DFT code, with the same PAW files. A threshold shift is the vacuum step of a blank, which is the same stack with a layer of HfO₂, less this stack's. The learned potential is poor for open 4f shells, so it melted Y in place of Ho, and only the DFT relaxation tells the two apart. There Ho is trivalent, with its 4f electrons held in the core, so their levels are left out of the gap.", "check_against_measurements": "This method missed its check: for six elements, differences between mean shifts were 0.32 V off, where 0.25 was allowed and predicting no change gives 0.44. That supports a large change's direction, and not its size. The other quantities are unchecked. No measured shift was compared for Ho. Measured with Sr alone, in other stacks: the most negative of five caps of unknown dose (Kirsch et al., Applied Physics Letters, 2008), whose shifts were 0.25 to 0.6 V in size (Sivasubramani et al., VLSI Symposium 2007).", "limits": "There is no silicon channel, gate metal or fixed charge, and the layer was put at the interface by hand. The potentials have no explicit long-range electrostatics. PET-MAD's energies favour large dipoles more than r²SCAN's do, so it probably exaggerates differences between layers. The slab's free faces can set its gap. The melt's height is fixed by an assumed volume for each oxide, which the added thickness mostly repeats.", "note": "This is one small glass. Its step scatters from glass to glass by 0.6 to 1.2 V, depending on the layer, so only the mean of many is a prediction. A state's shares are as our DFT code divides it among the atoms, and another division would give other shares.", "caution": "Some of these results are doubtful; see the notes after them.", "zero_of_the_shifts": "The blank only adds HfO₂ to HfO₂, which should shift nothing, yet its vacuum step lies 0.26 ± 0.05 V from that of the stack with no layer, for an unknown cause. So the zero of these shifts is unsure by about that much, and those from the blank were mostly more negative than the measured ones.", "threshold_shift_of_all_cells_V": {"mean": -0.954, "standard_error": 0.081, "cells": 128, "mean_from_the_stack_with_no_layer": -0.689}, "r2SCAN": {"vacuum_step_hafnia_less_silica_eV": -0.388, "slab_gap_eV": 4.353, "highest_filled_state_shares": {"Si": 0.0, "O": 0.95, "Hf": 0.04, "Sr": 0.01, "Ho": 0.0}, "lowest_empty_state_shares": {"Si": 0.09, "O": 0.6, "Hf": 0.16, "Sr": 0.15, "Ho": 0.01}, "threshold_shift_V": -1.445, "largest_force_left_eV_per_angstrom": 0.082, "dopants": {"Ho": {"effective_coordination_number": 4.88, "oxygen_bond_angstrom": 2.254, "share_of_its_oxygens_on_Si": 0.6, "share_of_its_oxygens_on_Hf": 0.4}, "Sr": {"effective_coordination_number": 5.45, "oxygen_bond_angstrom": 2.515, "share_of_its_oxygens_on_Si": 0.54, "share_of_its_oxygens_on_Hf": 0.54}}, "Si_O_Si_bridges": 42, "oxygens_on_one_Si": 12, "O_O_bonds": 0}, "structure_from_the_learned_potentials": {"cell_angstrom": [10.5, 10.5, 29.0], "elements": "Si O O O O Si O Si O O O O O O O O Si O O O O Si Si O Si Si Si Si O O O O O O O O O Si O O O Si Si O O O Si O Si Si Si Si O O Si O O O O O O O Si Si O O Si Si O Si O O Hf O O O Hf O O Hf O Hf Hf Hf O O O Hf Hf Hf O O O O O O O O O O O Hf O Hf Hf O O O Hf Hf O Hf O Hf O O O O O Hf Hf O O O O O Hf O O O O Hf Hf O Hf O O O O O O O Hf Hf Sr Sr Sr O O O O Ho O Ho O O Sr O Sr O Sr", "tags": "11111001100110100000000001110111011111111100100110011011011010110000000121211111112121121212121212212222112111111121222221222111221221112222122211111111111111111", "positions_angstrom": [[2.584, 9.783, 10.822], [5.982, 3.398, 10.875], [10.001, 9.586, 12.382], [2.474, 8.184, 10.754], [3.987, 10.38, 10.264], [8.188, 0.898, 6.7], [1.486, 5.811, 5.051], [3.061, 1.187, 13.137], [2.656, 5.813, 11.846], [5.612, 6.841, 7.047], [10.018, 4.666, 8.31], [8.444, 3.413, 9.988], [3.039, 6.052, 14.423], [2.063, 1.444, 7.671], [8.679, 9.055, 10.259], [3.98, 1.221, 5.722], [5.26, 0.381, 6.293], [0.76, 6.857, 7.366], [5.217, 0.581, 7.893], [10.128, 4.132, 5.804], [8.543, 2.496, 7.026], [6.962, 6.324, 7.846], [1.515, 7.2, 5.96], [6.756, 0.891, 5.888], [4.861, 9.972, 9.002], [1.706, 6.762, 10.995], [9.562, 2.328, 10.473], [8.666, 10.054, 11.575], [9.312, 0.175, 5.726], [7.348, 9.857, 12.438], [7.66, 5.237, 11.792], [2.94, 4.494, 18.267], [3.102, 7.544, 6.174], [0.371, 7.111, 11.833], [3.779, 0.451, 14.361], [2.459, 10.376, 12.316], [6.246, 9.364, 9.608], [0.259, 2.72, 13.349], [1.438, 10.392, 9.9], [10.42, 1.779, 9.18], [6.734, 5.494, 9.286], [5.208, 3.269, 12.3], [1.259, 4.335, 5.764], [4.125, 8.691, 8.308], [1.43, 5.911, 9.647], [7.865, 5.227, 6.98], [2.407, 1.551, 6.04], [0.446, 8.155, 14.332], [3.791, 6.034, 12.998], [0.943, 5.465, 8.187], [9.067, 4.085, 7.059], [7.733, 9.16, 8.966], [4.748, 4.754, 12.718], [0.387, 9.993, 7.59], [10.111, 8.054, 12.943], [9.689, 1.777, 14.096], [1.448, 0.438, 5.345], [8.748, 1.075, 11.071], [6.202, 2.823, 13.547], [7.754, 7.709, 8.279], [10.468, 2.89, 11.718], [8.077, 10.421, 8.045], [7.237, 4.408, 10.491], [5.973, 3.633, 15.039], [0.643, 8.482, 5.407], [5.111, 9.277, 5.968], [0.287, 9.986, 5.967], [4.492, 8.036, 6.852], [2.027, 2.975, 5.307], [0.948, 0.635, 8.591], [1.867, 4.512, 7.267], [1.784, 2.112, 13.586], [8.422, 9.677, 22.411], [5.676, 4.078, 17.909], [4.541, 9.67, 23.897], [6.224, 0.716, 18.017], [9.816, 1.124, 19.798], [8.72, 9.623, 16.28], [8.771, 1.174, 18.11], [2.178, 6.387, 18.64], [4.542, 7.445, 12.88], [5.061, 7.944, 19.686], [0.587, 0.915, 23.508], [2.357, 9.609, 18.45], [7.307, 0.928, 22.128], [8.564, 6.181, 20.334], [9.069, 7.862, 18.06], [5.838, 0.923, 23.521], [10.244, 7.823, 16.282], [3.179, 6.161, 22.417], [3.524, 9.646, 20.261], [1.732, 9.663, 23.935], [5.845, 6.12, 19.644], [4.541, 6.164, 23.898], [3.377, 6.155, 20.286], [1.733, 6.16, 23.935], [1.501, 9.376, 16.628], [6.986, 6.176, 23.949], [1.736, 2.662, 23.934], [0.432, 5.861, 19.486], [4.591, 4.42, 21.933], [0.589, 7.914, 23.512], [4.587, 0.918, 21.936], [0.588, 4.413, 23.511], [2.153, 2.518, 18.68], [3.52, 0.876, 18.375], [4.544, 2.672, 23.89], [6.162, 9.644, 20.103], [7.097, 2.665, 18.177], [9.855, 7.688, 19.853], [8.523, 2.649, 20.316], [5.01, 0.754, 19.858], [8.494, 4.16, 18.111], [9.514, 4.433, 19.772], [9.834, 0.927, 21.924], [3.389, 2.725, 20.278], [9.838, 7.922, 21.928], [4.591, 7.913, 21.939], [9.791, 9.677, 23.882], [5.838, 4.423, 23.523], [8.424, 6.176, 22.416], [6.273, 8.3, 17.95], [7.309, 7.925, 22.131], [6.987, 2.674, 23.943], [6.984, 9.674, 23.94], [6.837, 4.979, 15.006], [4.73, 4.433, 19.673], [0.262, 4.183, 14.092], [2.06, 0.913, 22.12], [9.792, 6.171, 23.89], [5.921, 2.598, 19.888], [8.422, 2.677, 22.412], [3.177, 9.664, 22.418], [8.957, 9.678, 20.023], [7.695, 9.65, 18.1], [1.184, 8.239, 19.298], [9.836, 4.425, 21.927], [2.065, 7.912, 22.127], [7.309, 4.43, 22.132], [2.061, 4.412, 22.122], [0.447, 2.965, 19.582], [9.795, 2.673, 23.884], [5.84, 7.92, 23.526], [3.177, 2.665, 22.413], [7.588, 0.708, 14.386], [4.399, 1.506, 16.321], [6.631, 7.591, 11.789], [6.7, 2.491, 16.016], [1.891, 2.548, 16.694], [0.998, 0.635, 18.819], [4.376, 3.683, 15.327], [2.188, 4.518, 15.644], [1.306, 6.433, 16.763], [8.706, 5.322, 13.885], [4.026, 2.153, 12.233], [3.568, 7.912, 18.196], [7.147, 6.092, 17.316], [8.68, 7.376, 13.156], [2.873, 8.565, 14.56], [9.121, 6.397, 15.719], [0.07, 0.892, 16.257]]}, "structure_after_r2SCAN": {"cell_angstrom": [10.5, 10.5, 29.0], "elements": "Si O O O O Si O Si O O O O O O O O Si O O O O Si Si O Si Si Si Si O O O O O O O O O Si O O O Si Si O O O Si O Si Si Si Si O O Si O O O O O O O Si Si O O Si Si O Si O O Hf O O O Hf O O Hf O Hf Hf Hf O O O Hf Hf Hf O O O O O O O O O O O Hf O Hf Hf O O O Hf Hf O Hf O Hf O O O O O Hf Hf O O O O O Hf O O O O Hf Hf O Hf O O O O O O O Hf Hf Sr Sr Sr O O O O Ho O Ho O O Sr O Sr O Sr", "tags": "11111001100110100000000001110111011111111100100110011011011010110000000121211111112121121212121212212222112111111121222221222111221221112222122211111111111111111", "positions_angstrom": [[2.608, 9.783, 10.794], [6.015, 3.362, 10.844], [10.052, 9.571, 12.347], [2.568, 8.187, 10.654], [3.982, 10.435, 10.232], [8.188, 0.898, 6.7], [1.486, 5.811, 5.051], [3.115, 1.128, 13.121], [2.811, 5.825, 11.738], [5.612, 6.841, 7.047], [10.018, 4.666, 8.31], [8.464, 3.391, 9.962], [3.052, 5.983, 14.346], [2.063, 1.444, 7.671], [8.698, 9.048, 10.244], [3.98, 1.221, 5.722], [5.26, 0.381, 6.293], [0.76, 6.857, 7.366], [5.217, 0.581, 7.893], [10.128, 4.132, 5.804], [8.543, 2.496, 7.026], [6.962, 6.324, 7.846], [1.515, 7.2, 5.96], [6.756, 0.891, 5.888], [4.861, 9.972, 9.002], [1.814, 6.77, 10.945], [9.57, 2.311, 10.47], [8.701, 10.034, 11.569], [9.312, 0.175, 5.726], [7.4, 9.804, 12.447], [7.709, 5.192, 11.778], [3.018, 4.423, 18.177], [3.102, 7.544, 6.174], [0.511, 7.133, 11.812], [3.832, 0.396, 14.348], [2.508, 10.324, 12.301], [6.248, 9.364, 9.606], [0.32, 2.689, 13.323], [1.437, 10.395, 9.902], [10.418, 1.772, 9.166], [6.751, 5.484, 9.282], [5.265, 3.22, 12.279], [1.259, 4.335, 5.764], [4.125, 8.691, 8.308], [1.467, 5.901, 9.627], [7.865, 5.227, 6.98], [2.407, 1.551, 6.04], [0.533, 8.167, 14.302], [3.872, 5.995, 12.965], [0.943, 5.465, 8.187], [9.067, 4.085, 7.059], [7.734, 9.161, 8.968], [4.82, 4.708, 12.696], [0.387, 9.993, 7.59], [10.212, 8.043, 12.912], [9.735, 1.76, 14.062], [1.448, 0.438, 5.345], [8.756, 1.057, 11.07], [6.273, 2.776, 13.509], [7.754, 7.709, 8.279], [10.495, 2.873, 11.697], [8.077, 10.421, 8.045], [7.262, 4.383, 10.477], [6.069, 3.606, 14.99], [0.643, 8.482, 5.407], [5.111, 9.277, 5.968], [0.287, 9.986, 5.967], [4.492, 8.036, 6.852], [2.027, 2.975, 5.307], [0.948, 0.635, 8.591], [1.867, 4.512, 7.267], [1.83, 2.049, 13.541], [8.494, 9.592, 22.34], [5.773, 4.012, 17.862], [4.613, 9.585, 23.826], [6.308, 0.645, 17.955], [9.894, 1.052, 19.732], [8.794, 9.562, 16.212], [8.86, 1.097, 18.04], [2.262, 6.323, 18.57], [4.644, 7.399, 12.918], [5.142, 7.87, 19.621], [0.659, 0.831, 23.437], [2.44, 9.538, 18.401], [7.378, 0.843, 22.057], [8.648, 6.103, 20.258], [9.168, 7.798, 17.99], [5.91, 0.838, 23.451], [10.336, 7.771, 16.234], [3.251, 6.076, 22.346], [3.608, 9.565, 20.189], [1.804, 9.578, 23.865], [5.918, 6.046, 19.598], [4.613, 6.08, 23.828], [3.448, 6.079, 20.21], [1.805, 6.076, 23.865], [1.557, 9.303, 16.594], [7.058, 6.092, 23.879], [1.808, 2.577, 23.864], [0.504, 5.785, 19.382], [4.663, 4.336, 21.863], [0.661, 7.829, 23.442], [4.659, 0.833, 21.865], [0.66, 4.329, 23.44], [2.226, 2.44, 18.614], [3.599, 0.805, 18.307], [4.616, 2.588, 23.82], [6.239, 9.571, 20.049], [7.186, 2.59, 18.144], [9.945, 7.607, 19.79], [8.591, 2.572, 20.237], [5.087, 0.676, 19.792], [8.596, 4.076, 18.041], [9.601, 4.359, 19.708], [9.906, 0.843, 21.853], [3.454, 2.652, 20.205], [9.91, 7.837, 21.858], [4.663, 7.828, 21.868], [9.863, 9.592, 23.811], [5.91, 4.338, 23.453], [8.496, 6.092, 22.346], [6.379, 8.214, 17.902], [7.381, 7.84, 22.06], [7.059, 2.59, 23.873], [7.056, 9.59, 23.87], [6.952, 4.938, 14.94], [4.802, 4.36, 19.609], [0.356, 4.148, 14.062], [2.132, 0.828, 22.049], [9.864, 6.086, 23.819], [5.989, 2.523, 19.833], [8.494, 2.593, 22.342], [3.249, 9.579, 22.348], [9.033, 9.599, 19.945], [7.79, 9.579, 18.042], [1.281, 8.161, 19.26], [9.908, 4.34, 21.857], [2.136, 7.827, 22.056], [7.381, 4.345, 22.062], [2.132, 4.328, 22.051], [0.519, 2.884, 19.505], [9.866, 2.588, 23.813], [5.912, 7.836, 23.455], [3.249, 2.58, 22.342], [7.652, 0.646, 14.399], [4.458, 1.516, 16.272], [6.715, 7.529, 11.797], [6.782, 2.46, 15.969], [1.98, 2.48, 16.623], [1.082, 0.562, 18.768], [4.472, 3.686, 15.282], [2.267, 4.481, 15.628], [1.411, 6.373, 16.685], [8.819, 5.273, 13.843], [4.083, 2.098, 12.225], [3.656, 7.849, 18.108], [7.262, 6.016, 17.267], [8.8, 7.314, 13.095], [2.988, 8.48, 14.624], [9.23, 6.343, 15.641], [0.168, 0.84, 16.186]]}, "notes_on_the_results": {"known_limit": "Where our DFT code holds a lanthanide's 4f shell in the core, it uses pslibrary's PAW files with an added f projector. That projector was set by agreement with VASP, so a repeat in VASP isn't wholly independent. "}, "run_times": ["melt and quench of 2 cells with the learned potential PET-MAD, 64 runs (161 atoms): 2,515 to 6,656 s each on 4 vCPUs (AMD EPYC, Intel Xeon).", "r²SCAN relaxation in our DFT code, 128 runs (161 atoms): 128 to 1,848 s each on 16 vCPUs (AMD EPYC, Intel Xeon).", "HSE06 single point in our DFT code, 4 runs (161 atoms): 502 to 836 s each on 16 vCPUs (AMD EPYC, Intel Xeon)."]}